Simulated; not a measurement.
{"step": "Rh(acac)(cod)* + H* → Rh(cod)* + Hacac*", "covered_by": "H*, 20 in the cell, or 11.2 a nm²", "abbreviations": {"Hacac": "acetylacetone (enol), C5H8O2", "acac": "acetylacetonate, C5H7O2", "cod": "1,5-cyclooctadiene, C8H12"}, "face": "Rh(211)", "about": "Part of a network of reactions for the thermal atomic layer deposition of Rh on itself. The slab was cut from the crystal at rev-vdW-DF2's lattice (a = 3.811 Å), and is 8.4 Å thick, with its lowest 50% of atoms held. It has (111) terraces three atoms wide, between (100) steps. In rev-vdW-DF2's tests of this slab with Cl, CO and an adatom, a finer k-mesh than the energies' moved an energy of adsorption by up to 0.02 eV (1.3%), a wider cell (where the site was the same) by 0.006 eV (0.4%), and more held layers by 0.03 eV (1.7%), where the percentages are of those energies' mean size. The clean slab has no moment in rev-vdW-DF2, but r²SCAN+rVV10 has a magnetic state that is 2 meV an atom lower, which isn't used.", "method": "Plane-wave PAW DFT in our DFT code. rev-vdW-DF2 made the structures and vibrations, from starts that learned potentials proposed, and r²SCAN+rVV10, optB88-vdW and RPBE are single points on those structures. optB88-vdW is close kin to rev-vdW-DF2, so their agreement shows little. RPBE has no dispersion, so it binds large fragments too weakly, to the slab and to each other. A star marks what is adsorbed. Energies are electronic, with no zero-point energy unless they say so. PET-MAD ran with D3 dispersion. The slab is Rh120, with its lowest 60 atoms held, in a cell of 1.78 nm² by 27.5 Å, with a dipole correction. Its k-mesh is 2×2 shifted for structures and 2×2 shifted for energies, which are extrapolated from a Gaussian smearing of 0.2 eV. Each energy had a search for lower electronic states. rev-vdW-DF2's also tested for a magnet, and the other methods have spin only where it found one. In a bond or a structure the slab's atoms are marked (s) and the layer's (l), and z is from the slab's highest atom under the layer alone. Atoms count as bonded within 1.22 times the sum of their covalent radii plus 0.1 Å, and hollows of different stacking aren't told apart. Wavenumbers are with the slab held still, so by the reduced mass the stretch of a bond to one of its atoms is too low, by up to about half where that atom is much the lighter. The layer is held still too, so the stretch of a heavy atom's bond to one of its light atoms can be several times too low. The layer's copies are spectators, and whatever the equation names is added to them. Every structure has that same count, which stay whole on the slab but are arranged anew, and its energy is taken against the layer alone, as its own search arranged it, which needn't be the lowest way. What is added can squeeze the spectators into the rest of a small cell, which can cost more than on a wide face at this coverage. Only a metal atom that is added, bare or in a complex, may bond to spectators, and not if one of its ligands is their like. Any other bond to one counts as another species, and so as another step. Whether such a layer would form, or last at a process's temperature, isn't tested here. Each reactant and product is at its lowest found, in a cell of its own with the whole layer. But Rh(acac)(cod)* was sought by landing the free molecule, so a lower form may lie behind a barrier. A path may pass through such a form, and the values still count from the given one.", "the_layer_alone_in_rev-vdW-DF2": {"copies_by_their_bonds": {"H to 2 Rh": 10, "H to 3 Rh": 10}}, "search": "The learned potential PET-MAD began 32 scans, and refined the lowest. DFT tried 3 of its lowest paths, and a lower one may exist. Moves between sites, of the spectators too, are taken to be faster than the step.", "known_errors": ["Against 15 barriers of small molecules on Ru, Rh, Ir and NiAl, derived from measurements (three are those of functionals that match molecular beams, one of them RPBE), the mean absolute error was 0.41 eV (46% of the mean size) in rev-vdW-DF2, 0.50 (55%) in r²SCAN+rVV10, 0.35 (39%) in optB88-vdW and 0.16 (18%) in RPBE. On average rev-vdW-DF2 put the 7 from the gas 0.56 eV (77%) too low, the 5 splittings on the surface 0.29 eV (31%) too low and the 3 recombinations 0.28 eV (22%) too high. In rev-vdW-DF2, 29 differences between them of over 0.2 eV (0.87 on average) were 58% off, and 86% had the right sign. So rev-vdW-DF2 missed our pass mark (0.2 eV and 25%, with differences under 50% off and 85% right in sign). RPBE met it. Trends between faces are barely tested. No measured case had a halogen, a precursor or a large ligand, or was on Mo or a silicide.", "In all 26 whole reactions that were checked against tabulated enthalpies (of metal halides, carbonyls and RuO₄), all four methods put the way from the gaseous precursor to the film too far uphill, by a mean 1.6 to 1.9 eV a molecule (47% to 57% of the mean size). Their spread doesn't show this error, and how it's shared among the steps is unknown.", "That check is of clean faces. Among spectators only two values were checked, water's binding among O on Ru and CO's barrier to burning among O on Rh (with 0.44 of a layer, against the measured 0.5), and the mean absolute error was 0.18 eV (20% of the mean size) in rev-vdW-DF2, 0.33 (37%) in r²SCAN+rVV10, 0.18 (21%) in optB88-vdW and 0.27 (30%) in RPBE. These are too few for a pass.", "A lower arrangement may exist. A fragment that is no step's reactant has seldom had such a start.", "Of 161 random states and tops on covered faces, a search twice as long from another seed found one lower by over 0.1 eV for 29 (18%), by 1.12 eV at most, and only a higher one for 25. It found one for 1 of the 2 that had none.", "In 14 random cases with no spin in the narrower cells, VASP's r²SCAN+rVV10 gave the saddles' heights over their two ends within 0.008 eV of this program's on average (1.0% of their mean size), and 0.04 eV at worst."], "outcome": "The top is a saddle that was converged on DFT's forces, with a negative curvature along its mode. DFT relaxations from its two sides gave the structures before and after it. Those could stop at 0.05 eV/Å, so either may be a shelf and no true minimum. It's the highest point of a path of several stages, not all of which DFT followed.", "top_above_the_reactants_eV": {"covered": {"rev-vdW-DF2": 1.27, "r²SCAN+rVV10": 1.54, "optB88-vdW": 1.05, "RPBE": 0.76, "range": "0.78 eV, 68% of their mean size (0.49 eV without RPBE)"}}, "rates": {"about": "By transition-state theory, at kT/h over the highest in free energy of the top and the two sides, with no tunnelling, diffusion or count of equivalent paths. Where two fragments meet, a constant is per site, and is to be multiplied by both coverages. The adsorbate's atoms vibrate harmonically on a rigid slab, with imaginary modes and those under 50 cm⁻¹ raised to that, which understates the entropy of what is loosely bound. They leave out the layer's own vibrations and the entropy of its arrangements. The products apart have no energy here, so no rise to them is counted.", "°C": [200, 300, 400], "forward": {"rev-vdW-DF2_zero_point_change_to_the_top_eV": 0.01, "rev-vdW-DF2_prefactor_over_the_top_at_300_°C_per_s": "9.2e+12", "log10_rate_constant_per_s": {"rev-vdW-DF2": [-0.7, 1.7, 3.4], "r²SCAN+rVV10": [-3.6, -0.7, 1.4], "optB88-vdW": [1.7, 3.7, 5.1], "RPBE": [4.7, 6.2, 7.2], "range": [8.3, 6.9, 5.8], "range_without_RPBE": [5.3, 4.4, 3.7]}}}, "in_rev-vdW-DF2": {"apart": {"Rh(acac)(cod)*": "Rh to 5 Rh; C to 1 Rh (×3); O to 1 Rh (×2); C to 2 Rh; H to 1 Rh", "H*": "H to 2 Rh"}, "along_the_path": {"before": {"eV_against_the_top_on_the_structures_mesh": -0.59, "parting_Rh1–O15_Å": 2.05, "forming_O15–H36_Å": 2.54, "bonded": "Rh to 1 Rh; C to 1 Rh (×2); O to 1 Rh; H to 2 Rh"}, "top": {"eV_against_the_top_on_the_structures_mesh": 0.0, "parting_Rh1–O15_Å": 2.09, "forming_O15–H36_Å": 1.38, "bonded": "Rh to 1 Rh; C to 1 Rh (×3); O to 1 Rh; H to 1 Rh"}, "after": {"eV_against_the_top_on_the_structures_mesh": -0.31, "parting_Rh1–O15_Å": 2.14, "forming_O15–H36_Å": 0.99, "bonded": "C to 1 Rh (×3); O to 1 Rh"}}, "at_the_top": {"bonds_to_the_slab_Å": {"Rh1–Rh(s)": [3.1], "C6–Rh(s)": [2.22], "O7–Rh(s)": [2.1], "C8–Rh(s)": [2.16], "C10–Rh(s)": [2.19], "H36–Rh(s)": [1.68]}, "own_bonds_Å": {"C2–C6": 1.51, "Rh1–O7": 2.1, "C6–O7": 1.38, "C6–C8": 1.48, "C8–C10": 1.44, "C10–C11": 1.51, "Rh1–O15": 2.09, "C10–O15": 1.36, "Rh1–C16": 2.12, "Rh1–C18": 2.13, "C16–C18": 1.41, "C18–C20": 1.51, "C20–C23": 1.54, "Rh1–C26": 2.15, "C23–C26": 1.52, "Rh1–C28": 2.12, "C26–C28": 1.41, "C28–C30": 1.51, "C16–C33": 1.52, "C30–C33": 1.54}, "bader_charge_e": 0.06, "bader_charges_e": {"Rh1": 0.65, "C2": 0.02, "C6": 0.49, "O7": -1.0, "C8": -0.12, "C10": 0.51, "C11": 0.03, "O15": -1.0, "C16": -0.07, "C18": -0.07, "C20": 0.04, "C23": 0.04, "C26": -0.1, "C28": -0.07, "C30": 0.05, "C33": 0.05}, "work_function_eV": {"the_layer_alone": 5.7, "with_it": 4.5}, "wavenumbers_cm-1": "842i 42 43 65 71 81 94 117 158 164 174 179 184 207 221 234 249 268 271 286 305 335 369 378 382 396 417 449 472 493 501 517 559 569 628 671 686 771 779 789 806 817 825 833 857 868 881 885 938 954 962 973 984 988 994 997 1002 1052 1058 1070 1106 1137 1156 1165 1166 1182 1199 1212 1223 1276 1285 1296 1306 1317 1341 1349 1352 1354 1370 1393 1407 1412 1420 1421 1431 1432 1459 1462 1473 2823 2895 2899 2903 2905 2919 2924 2933 2953 2958 2968 2989 2994 2997 3017 3018 3030 3032 3040", "to_the_nearest_spectators_Å": ["H36–H(l) 1.89", "H5–H(l) 2.02", "H27–H(l) 2.25"], "structure_Å": "Rh1 0.00 0.00 2.53; C2 -0.68 -3.82 2.30; H3 -0.81 -3.40 3.32; H4 -0.21 -4.80 2.38; H5 -1.68 -3.93 1.85; C6 0.17 -2.85 1.49; O7 -0.46 -1.64 1.30; C8 1.62 -2.84 1.81; H9 2.01 -3.84 2.08; C10 2.48 -1.75 2.19; C11 3.87 -2.02 2.69; H12 3.87 -1.99 3.80; H13 4.56 -1.24 2.34; H14 4.25 -3.00 2.36; O15 2.02 -0.54 2.60; C16 0.21 0.86 4.46; H17 1.04 0.30 4.91; C18 0.55 1.82 3.49; H19 1.62 1.98 3.29; C20 -0.35 2.96 3.07; H21 0.08 3.40 2.14; H22 -0.33 3.78 3.81; C23 -1.79 2.51 2.76; H24 -2.43 2.62 3.65; H25 -2.22 3.17 1.99; C26 -1.85 1.08 2.26; H27 -2.14 0.96 1.21; C28 -2.04 -0.05 3.08; H29 -2.46 -0.94 2.59; C30 -2.15 -0.04 4.59; H31 -2.03 -1.07 4.94; H32 -3.17 0.27 4.89; C33 -1.09 0.86 5.24; H34 -0.89 0.51 6.27; H35 -1.46 1.90 5.34; H36 2.28 0.32 1.56; Rh(s) 1.71 0.67 0.03; Rh(s) 0.37 -3.66 -0.57; Rh(s) -0.14 -1.10 -0.71; Rh(s) 2.37 -1.92 0.00; H(l) 2.05 2.10 0.94; H(l) -3.43 -4.51 1.03; H(l) -4.38 0.79 0.97"}}, "notes": ["Some of the clean face's values are from a cell of another width.", "The clean face's top is no saddle.", "The two faces' tops are bound in unlike ways, so their difference includes a change of path."], "doubts": ["Some of these results are doubtful; see the notes after them."], "notes_on_the_results": {"doubts": ["Past the top the new bond has formed, but the products are still joined. DFT didn't follow the rest of the way, so the barrier may be too low."]}, "run_times": ["a search for a fragment's layers with the learned potential PET-MAD (162 atoms): 3,652 s on 16 vCPUs (AMD EPYC).", "anneals by molecular dynamics, and relaxations with a learned potential, and not DFT (140 atoms): 106 s on one shared H100.", "relaxations with a learned potential, and not DFT (140 atoms): 1 s on one shared H100.", "rev-vdW-DF2 relaxation of a slab in our DFT code, 4 runs (140 atoms): 114 to 231 s each on 16 vCPUs (AMD EPYC).", "rev-vdW-DF2 single point on a slab in our DFT code, with a search for lower electronic states, 4 runs (140 to 176 atoms): 77 to 1,601 s each on 16 vCPUs (AMD EPYC, Intel Xeon).", "a search for a fragment's poses with the learned potential PET-MAD (155 atoms): 2,779 s on 16 vCPUs (AMD EPYC).", "a search for a step's saddles with the learned potential PET-MAD, 2 runs (156 to 176 atoms): 3,846 to 18,183 s each on 16 vCPUs (AMD EPYC, Intel Xeon).", "a search for a fragment's poses among spectators with the learned potential PET-MAD (175 atoms): 2,094 s on 16 vCPUs (AMD EPYC).", "rev-vdW-DF2 search for a saddle and its ends in our DFT code, with the learned potential PET-MAD choosing the steps (176 atoms): 7,755 s on 16 vCPUs (Intel Xeon).", "r²SCAN+rVV10 single point on a slab in our DFT code, with a search for lower electronic states, 2 runs (140 to 176 atoms): 224 to 304 s each on 16 vCPUs (AMD EPYC).", "optB88-vdW single point on a slab in our DFT code, with a search for lower electronic states, 2 runs (140 to 176 atoms): 86 to 177 s each on 16 vCPUs (AMD EPYC, Intel Xeon).", "RPBE single point on a slab in our DFT code, with a search for lower electronic states, 2 runs (140 to 176 atoms): 63 to 84 s each on 16 vCPUs (AMD EPYC).", "rev-vdW-DF2 force constants of an adsorbate by finite differences in our DFT code, 6 runs (176 atoms): 1,532 to 3,858 s each on 16 vCPUs (AMD EPYC, Intel Xeon)."]}